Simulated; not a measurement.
{"what": "Modifying a surface, as before an etch: added HCl, on a rearranged form of amorphous Al₂O₃ with OH", "coverage": "2 HCl molecules in the cell, which is 1.8 per nm²", "series": "The coverage changes, through 1, 2, 4, 6 and 8 in the cell.", "method": "Plane-wave PAW DFT in our DFT code, with a smooth cutoff centred on 570 eV, a Γ-centred 2×2 mesh, a dipole correction, and Gaussian smearing of 0.02 eV, extrapolated to zero. Slabs and gases were relaxed in r²SCAN+rVV10. RPBE, rev-vdW-DF2 and HSE06 are single points on the r²SCAN+rVV10 structures and lattice, and of those only rev-vdW-DF2 has dispersion. The cell keeps the untreated lattice, so a modified layer can be strained. Energies have no zero-point, thermal or spin–orbit terms, and none is a barrier. Each slab's energy had a search for lower electronic states, spin-polarised ones included (a lighter one in HSE06). Each gas is the lowest of a few shapes, in each functional's own lowest spin, which needn't be the measured ground state.", "starting_surface": "Al₃₆H₁₄O₆₁, over 110.9 Å². The slab was cut from a glass that the learned potential PET-MAD-S 1.6 quenched from the melt, and that r²SCAN+rVV10 relaxed to zero stress. Its lower part is held, and carries three split water molecules. That potential placed the water, and annealed the slab, and r²SCAN+rVV10 then chose among several forms. This is one patch of 1.1 nm² of one glass, whose sites differ from each other and from other patches'. All that, and any count in its name, describes the surface as it was first made. A further search with nothing added, on learned potentials and then in DFT, found a rearranged form, which is the start here. Its energy against the first, in eV a cell, is -0.96 in r²SCAN+rVV10, -0.97 in RPBE and -1.06 in rev-vdW-DF2. Back bonds broken: 7 Al–O. New ones: 8 Al–O. It has 2 fewer OH and 1 more H₂O. Some H has gone into the slab, down to 3.5 Å under the first form's top cation. Atoms other than H, N, O, S and halogens that lie over 1.2 Å from the first places that they best match: 1 Al (up to 1.3 Å). A real surface needn't have this form.", "search": "Basin hopping with short anneals, on the learned potentials PET-MAD-XS and PET-MAD-S (1.6), which have no spin, tried 4,341 structures, with the added atoms on the surface, in its bonds and beneath it. From the lowest, 200 more were tried on another learned potential. The lowest from a search that began on the surface as it was first made was a start and a candidate too. The lowest structures at a neighbouring coverage (after a further search) and with other added elements were also tried here, first on a learned potential. The surface's own atoms could move, but none was added or lost. A structure didn't count if a molecule had come off (but for a hydride that hydrogen bonds hold), if two like added atoms had bonded, if one lay among the held atoms, or if it stood over 6 Å above the starting top. DFT calculated 21 of them and relaxed 12, with PET-MAD-S choosing the optimiser's steps. The lowest in this cell needn't be the real surface's form, nor one that it can reach.", "known_errors": "This surface's values haven't been checked against measurements. On elemental metals, r²SCAN+rVV10 overbound 14 measured adatoms by a mean 12% of their bonds (0.41 eV), and RPBE erred by 5%. Against nine measured enthalpies of reactions among main-group gases, the bare electronic energies were off by a mean 2% (0.16 eV) in r²SCAN+rVV10, 8% in RPBE, 5% in rev-vdW-DF2 and 2% in HSE06. Against four of tungsten's fluorides, which also lack spin–orbit coupling, r²SCAN+rVV10 overbound by a mean 7% (0.9 eV). Removal energies haven't been checked against measurements, and aren't etch rates. They can jump by several eV between coverages, with how well the hole heals. Of about 1,600 whose remaining atoms another calculation also reached, a fifth were over 10% lower with the rest in its lowest known form. RPBE's removal energies can be far below the others'. In one test each on Si, TiN and HfO₂, relaxing the slabs in RPBE at its own volume raised them by 1, 5 and 19% (up to 0.65 eV), which closed under a fifth of that difference. A second search, twice as hard and from another seed, ended over 0.05 eV a cell above or below the first in 3 of 78 plain overlayers, and in 33 of 76 rebuilt layers. Those 33 differed by a median 3% of the mean reaction energy (0.04 eV), and four by over 10%. On the same structures and one k-point, VASP differed from our DFT code by a mean 0.7% in both 173 reaction energies (0.01 eV) and 100 removal energies (0.03 eV). Lower structures can still have been missed. A rebuilt layer's shift of levels depends on the structure that its search ended in, which all the methods share. In 76 such layers a second search moved it by a mean 22% (0.24 eV) in r²SCAN+rVV10, and by up to 2 eV, with a change of sign. It moved 78 plain overlayers' shifts by a mean 4%, and seven of those by 0.05 to 0.5 eV.", "lowest_structure_in_r²SCAN+rVV10": "Back bonds broken in the cell: 2. Added atoms that lie beneath a neighbour, other than H on N, O or a halogen: 0. Atoms other than H, N, O, S and halogens that lie over 1.2 Å from the starting places that they best match: 1 Al (up to 1.2 Å). Still whole: 0 of the 2 HCl. New bonds to the starting surface's terminal groups aren't counted, though those can take part.", "reaction_energies_eV (negative is downhill)": [{"reaction": "HCl(g) → HCl(surface, split or whole)", "mean_from_the_starting_surface": {"r²SCAN+rVV10": -1.4, "RPBE": -0.8, "rev-vdW-DF2": -1.2, "HSE06": -1.18}, "methods_on_its_sign": "they agree", "mean_from_1_to_2_in_the_cell": {"r²SCAN+rVV10": -1.07, "RPBE": -0.47, "rev-vdW-DF2": -0.87, "HSE06": -0.82}}], "taking_off_an_atom": {"about": "The energy to take one atom of the surface into the gas, alone or with ligands from within 5 Å. PET-MAD-S ranked up to 12 unlike atoms that have enough within that reach, mostly with only their own and the nearest others, and DFT relaxed what the easiest of those left behind. That had no further search, so each value is an upper bound on its reaction's energy in this cell. A lone atom was taken from a modified site. Bonds and moves are net changes, since a like atom can drop into the hole. Only these products were tried.", "from_this_surface": [{"leaves_as": "H₂O(g)", "its_unpaired_electrons_in_r²SCAN+rVV10": 0, "energy_eV": {"r²SCAN+rVV10": 1.1, "RPBE": 0.39, "rev-vdW-DF2": 0.96, "HSE06": 0.77}, "methods_on_the_sign": "they agree", "bonds_cut": {"Al–O": 1}, "its_ligands": "It had 2 of its 2 ligands already.", "atoms_tried": 12, "largest_move_of_the_rest_Å": 0.45}]}, "the_modified_layer": {"about": "All in r²SCAN+rVV10, as means over each group. For the surface's own atoms, two numbers are the values before and after the modification. Bonds are judged by distance. A back bond joins two of the starting surface's atoms, other than H and terminal groups, and counts as broken once it's 25% longer or another atom has gone into it. ICOHP (more negative for a stronger covalent bond, and not a bond energy) and the bond order ICOBI come from our DFT code's own, still provisional projection, and compare only between bonds of the same elements. Bader's charges are left out where their basins are in doubt. Löwdin's depend on the projection, and show only trends.", "added_atoms": [{"atoms": "2 Cl, bonded to 1 Al", "height_over_those_Å": 1.96, "Bader_charge_e": -0.84, "Löwdin_charge_e": -0.36, "Cl–Al": {"length_Å": 2.17, "ICOHP_eV": -6.79, "ICOBI": 0.76}}, {"atoms": "2 H, bonded to 1 O", "height_over_those_Å": 0.5, "Bader_charge_e": 0.61, "Löwdin_charge_e": 0.4, "H–O": {"length_Å": 0.967, "ICOHP_eV": -9.41, "ICOBI": 0.77}}], "lowest_and_highest_added_atom_over_the_starting_top_Å": [-4.77, 0.08], "mean_distance_to_the_nearest_like_added_atom_Å": {"H": 6.79, "Cl": 6.16}, "the_surface's_atoms": [{"atoms": "2 Al, bonded to 1 Cl of the added atoms", "rise_Å": 0.4, "Bader_charge_e": [2.58, 2.57], "change_of_Löwdin_charge_e": -0.13, "back_bonds_an_atom": {"before": 4.0, "kept": 3.5, "broken": 0.5}, "kept_back_bonds": {"to": "O", "length_Å": [1.855, 1.85], "ICOHP_eV": [-5.21, -5.19], "ICOBI": [0.49, 0.491]}}, {"atoms": "2 O, bonded to 1 H of the added atoms", "rise_Å": -0.16, "Bader_charge_e": [-1.71, -1.5], "change_of_Löwdin_charge_e": 0.13, "back_bonds_an_atom": {"before": 3.0, "kept": 2.0, "broken": 1.0}, "kept_back_bonds": {"to": "Al", "length_Å": [1.918, 1.869], "ICOHP_eV": [-4.99, -5.17], "ICOBI": [0.453, 0.444]}}], "broken_back_bonds_in_the_cell": 2}, "levels_eV": {"about": "The edges are the highest filled and lowest empty levels on the mesh, from the vacuum over the top face. The whole slab's are often states of its untreated back, so the upper half's take only levels with a third or more of their weight above about the starting slab's middle, and can jump by 1 eV or more as a level crosses that share. They are a thin slab's, which may be surface states, and aren't the bulk's ionisation energy or electron affinity.", "edges": {"r²SCAN+rVV10": {"before": {"whole_slab": [-5.89, -1.68], "upper_half": [-5.89, -1.68]}, "after": {"whole_slab": [-6.71, -2.24], "upper_half": [-6.71, -2.24]}}, "HSE06": {"before": {"whole_slab": [-6.72, -1.47], "upper_half": [-6.72, -1.47]}, "after": {"whole_slab": [-7.37, -2.02], "upper_half": [-7.37, -2.02]}}}, "rise_of_the_vacuum_level_over_the_held_atoms'_potential": {"r²SCAN+rVV10": 0.73, "RPBE": 0.73, "rev-vdW-DF2": 0.68, "HSE06": 0.74}}, "other_structures": {"others_that_r²SCAN+rVV10_relaxed_to_within_0.01_to_0.2_eV_a_cell": 3, "some_with_other_sites_or_bonds (which needn't be the next lowest)": [{"r²SCAN+rVV10_energy_above_this_one_eV_a_cell": 0.93, "added_atoms": "2 H bonded to 1 O; 1 Cl bonded to 1 Al; 1 Cl held by hydrogen bonds alone. Broken bonds of the surface's own: 0."}]}, "structure": {"about": "Relaxed in r²SCAN+rVV10, in Cartesian Å, and without its 35 deepest atoms.", "cell": [[10.363, 0.0, 0.0], [-0.074, 10.699, 0.0], [0.0, 0.0, 31.0]], "added": ["Cl 9.75 1.97 13.77", "Cl 4.92 5.78 13.43", "H 10.29 10.03 10.83", "H 5.98 5.14 8.91"], "others": ["H 8.72 10.15 13.46", "H 4.98 0.86 13.14", "H 9.06 4.94 12.84", "O 8.20 9.81 12.72", "O 5.32 0.13 12.63", "H 1.10 1.46 12.51", "O 8.39 4.45 12.34", "H 8.47 7.74 12.23", "H 0.64 7.97 12.07", "Al 6.99 0.04 12.07", "Al 8.74 2.73 12.02", "O 8.80 6.91 11.85", "O 7.28 1.80 11.74", "O 1.53 1.37 11.64", "H 2.09 0.55 11.60", "Al 4.77 5.65 11.26", "Al 7.54 5.65 11.15", "O 0.77 8.22 11.15", "O 3.18 9.87 11.12", "O 6.19 4.44 10.98", "O 3.27 6.78 10.94", "O 6.26 6.90 10.86", "O 3.53 4.27 10.86", "O 0.58 5.60 10.68", "Al 4.71 0.00 10.68", "Al 2.55 8.35 10.68", "O 6.26 9.86 10.65", "O 4.63 1.80 10.64", "Al 6.16 2.72 10.58", "O 9.65 2.79 10.55", "Al 2.28 5.34 10.29", "Al 9.80 7.08 10.26", "O 10.06 10.63 10.11", "Al 6.75 8.30 9.92", "Al 3.19 2.71 9.86", "Al 0.57 1.64 9.79", "Al 10.20 4.30 9.69", "O 8.52 8.43 9.68", "O 8.63 5.60 9.66", "O 1.46 3.38 9.56", "O 2.27 1.12 9.33", "O 6.95 2.59 9.07", "O 2.34 8.65 8.92", "Al 9.07 9.89 8.76", "O 4.52 10.49 8.68", "O 5.29 5.75 8.63", "O 2.51 5.74 8.56", "O 0.04 7.07 8.53", "Al 2.75 10.37 8.52", "O 4.22 3.29 8.51", "H 5.08 2.86 8.36", "O 7.61 0.02 8.25", "O 9.81 1.37 8.24", "O 6.17 8.32 8.21", "Al 1.74 7.22 8.05", "Al 8.03 1.77 8.04", "O 10.01 4.48 7.89", "Al 8.96 5.98 7.77", "Al 5.97 10.06 7.71", "Al 4.01 4.95 7.60", "O 9.97 9.60 7.25", "Al 5.88 6.84 7.18", "O 7.27 5.50 7.12", "O 1.94 10.63 6.96", "Al 0.95 4.02 6.78", "Al 0.23 0.58 6.74", "O 4.10 6.63 6.67", "O 2.73 4.05 6.62", "O 7.60 2.53 6.50", "O 9.01 7.10 6.36", "O 1.59 7.61 6.33", "O 0.80 2.33 6.24", "O 5.13 4.17 6.17", "Al 10.31 8.27 6.16", "Al 6.88 4.15 6.11", "O 5.97 10.43 5.97"]}, "run_times": ["r²SCAN+rVV10 relaxation of the starting surface in our DFT code, with other functionals' single points, 2 runs (111 atoms): 386 to 789 s each on 16 vCPUs (AMD EPYC, Intel Xeon).", "r²SCAN+rVV10 relaxations of a gas in our DFT code, with other functionals' single points, 2 runs (2 to 3 atoms): 291 to 800 s each on 8 vCPUs (AMD EPYC).", "r²SCAN+rVV10 relaxations with the treatment undone, in our DFT code (111 atoms): 114 s on 16 vCPUs (AMD EPYC).", "HSE06 single points in our DFT code, from r²SCAN+rVV10's states, 2 runs (111 to 112 atoms): 566 to 1,526 s each on 32 vCPUs (AMD EPYC 9755, Intel Xeon).", "basin hopping on the learned potentials PET-MAD-XS and PET-MAD-S (1.6), 3 runs (115 atoms): 1,344 to 1,953 s each on 16 vCPUs (AMD EPYC).", "random changes to structures, with no calculation: 10 s on 4 vCPUs (AMD EPYC).", "relaxations with a learned potential, and not DFT, 3 runs (115 atoms): 1 to 36 s each on one shared H100.", "r²SCAN+rVV10 relaxations of a coverage's candidates in our DFT code, with other functionals' single points (115 atoms): 1,339 s on 16 vCPUs (AMD EPYC).", "r²SCAN+rVV10 relaxations of the surfaces that products leave behind, in our DFT code, with other functionals' single points (112 atoms): 895 s on 16 vCPUs (Intel Xeon)."]}